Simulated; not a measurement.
{"formula": "Si", "space_group": "Fd-3m", "property": "point defect", "of": {"defect": "Pd on Si's site"}, "method": {"name": "r²SCAN supercell at one k-point, searched from several starting structures in PBEsol, corrected for its size, and set against HSE06's band edges, with the energies from a larger supercell of 256 atoms", "program": "VASP 6.6.1, with our DFT code for the band edges and the permittivity, and pydefect 0.10.1 for the correction", "known_error": "Twenty-nine levels of Ti to Cu, nearly all in tetrahedral semiconductors, were 0.2 eV from measured ones on average, but both in gaps of over 3.5 eV were 0.8 too high; formation energies were 0.5 eV off for Schottky and Frenkel pairs, nearly all in halides, and a like calculation of neutral oxygen vacancies was 0.8 eV off; those tests had no larger supercell and no 4d or 5d guest. None of our checks against measurement used the larger supercell that is used here, or its k-point."}, "caution": "Some of these results are doubtful; see the notes after them.", "structure": {"origin_choice": 2, "cell": {"a": 5.444}, "sites": [["Si", "8a", 0.125, 0.125, 0.125]], "relaxed_in": "r²SCAN", "starting_structure": "a measured one from the Crystallography Open Database"}, "values": {"host_band_gap_eV": 1.15, "stable_charges": [0, -1], "further_charges_may_be_stable": true, "transition_levels": [{"charges": "0/-1", "above_valence_band_eV": 1.03, "below_conduction_band_eV": 0.12}], "formation_energy_with_fermi_level_at_valence_band_top_eV": {"0": 2.25, "-1": 3.28, "-2": 4.54}, "formation_energy_with_fermi_level_in_mid_gap_eV": 2.25, "growth_for_these_energies": {"favours_the_defect": "most", "chemical_potentials_from_elements_at_0_K_eV": {"Pd": -1.02, "Si": 0.0}, "in_equilibrium_with": ["solid Pd₂Si from the Materials Project"]}, "unpaired_electrons": {"0": null, "-1": 1}}, "measured": ["Measured on Si (Fd-3m): defect level above the valence band 0.34 eV (for Pd, acceptor).", "Measured on Si (Fd-3m): defect level above the valence band 0.34 eV (for Pd, acceptor, atomic configuration uncertain, Hall effect or DLTS).", "Measured on Si (Fd-3m): defect level above the valence band 0.34 eV (for Pd, acceptor, deep level).", "Measured on Si (Fd-3m): defect level below the conduction band 0.22 eV (single crystal, for Pd, acceptor, substitutional).", "Measured on Si (Fd-3m): defect level below the conduction band 0.22 eV (single crystal, for Pd, acceptor)."], "ground_state": {"method": "r²SCAN", "program": "our DFT code", "energy_above_hull_meV_per_atom": 0, "magnetic_order": "none"}, "notes_on_the_results": {"notes": ["Charges from 0 to −4 were calculated, in a supercell of 54 atoms whose images lie 11.5 Å apart. There, at one mean-value k-point, away from Γ, VASP relaxed 16 defect structures with PBEsol, and then, with r²SCAN, the best at each charge that the defect held. A relaxation stops, often at its first step in the second functional, once it is predicted to gain under 4 meV more in the first or 8 meV in the second, and that gain is counted. One that runs out of steps may have up to 50 meV left. The size correction (after Kumagai and Oba) uses a static permittivity of 11.7.", "Aligned by the mean electrostatic potential, HSE06's valence-band top lies 0.27 eV below r²SCAN's, and its conduction-band bottom 0.09 eV above r²SCAN's, whose gap is 0.79 eV with the supercell's settings. Unless it is said below, a deep level stays put while those edges move, so its depth changes by that edge's shift.", "With r²SCAN, VASP also relaxed the states that come within 1 eV of being stable in a larger supercell, of 256 atoms whose images lie 18.9 Å apart, and corrected them likewise. That changed their energies by +0.46 eV at 0, +0.42 eV at −1 and +0.24 eV at −2. That cell is body-centred cubic, and its one k-point, the zone's corner P, at (¼, ¼, ¼), keeps the whole symmetry of a tetrahedral site. The first cell's k-point doesn't, and so it splits degenerate levels, and can lower a defect's energy and distort it falsely. So a distortion that is described here may be partly or wholly false. The results include those changes, while the structures and the energy of any state that wasn't run there are the first cell's. Counting from the valence-band top, the first cell alone gave (0/−1) at 1.06 eV. A still larger cell might move the formation energy by up to as much again, either way.", "Only one spin was run at each charge in the larger supercell. At a charge of 0, a state with more unpaired electrons may lie as low there or lower, and would then move any level beside that charge. In the larger supercell the last filled orbital at a charge of 0 is the defect's own, and lies in the gap, so a charge of +1 may well be stable too.", "At a charge of −1, with one unpaired electron and 40% of the atoms' spin on one Pd, it has 4 Si at 2.32 Å, where Si had 4 Si at 2.36 Å. At a charge of 0, it has 4 Si at 2.32 to 2.39 Å, where Si had 4 Si at 2.36 Å.", "Where Pd has a partly filled d or f shell, its levels are less sure, since r²SCAN misplaces such a shell. No run was made at a positive charge, since the search stops where PBEsol shows no level of the defect's own for more holes, so such a state isn't ruled out.", "At a charge of −2, where it isn't stable, the last carriers may be the band's own, which only so small a cell holds near the defect. Each charge's spin was chosen at a k-point that splits degenerate levels, and in PBEsol unless another came close there, so a higher one may be the true one. At a charge of 0 the larger supercell changed the energy by far more than is usual, which may come from the first cell's k-point or from a change of structure, so the energies and levels there are less sure. Only the nearest neighbours are listed, so longer bonds may be left out.", "The remaining notes are on the crystal's structure and ground state.", "At its size, the gap in r²SCAN is typically 20 to 40% too narrow, by our tests, and can be under half the real one."]}, "run_times": {"this_property": ["Our DFT code, r²SCAN single point (2 atoms, 6×6×6 k-mesh): 5 s on 4 vCPUs (Intel Xeon).", "Our DFT code, HSE06 single point with band energies (2 atoms, 7×7×7 k-mesh, bands at 3 k-points): 4 s on 16 vCPUs (Intel Xeon).", "Our DFT code, r²SCAN single point with band energies (2 atoms, 432 k-points, bands at 4 k-points): 5 s on 4 vCPUs (Intel Xeon).", "Our DFT code, r²SCAN DFPT Γ-point phonons, permittivity and Born charges with their ground state (2 atoms, 7×7×7 k-mesh, 12×12×12 k-mesh for the density and further k-points of its own for the field's response): 14 s on 4 vCPUs (Intel Xeon).", "pydefect, finite-size charge corrections, 17 runs: 2 to 3 s each on 4 vCPUs, summing to 38 s.", "Its runs, timed or not, include those on the perfect crystal, and any on an element, but not those behind its hull of competing phases."]}}